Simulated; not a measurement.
{"formula": "NdFeSi", "space_group": "P4/nmm", "property": "magnetic moments under pressure", "method": {"name": "r²SCAN, from cells of slightly less and more volume with the shape and atoms relaxed, at 0 K", "program": "our DFT code", "known_error": "In our tests of r²SCAN on three strongly magnetic metals, the net moment's fall with pressure was within 12% of the measured one in two of them, but three times too small in YFe₂, and in 29 crystals whose d ln m/d ln V was 1 or more, another meta-GGA found no magnetic order in half, and typically differed by a factor of two in the rest; none of those tests used our PAW files with 4f in the core."}, "notes": ["The remaining notes are on the crystal's structure and ground state.", "Nd is calculated as trivalent, with its 4f electrons held in the core, so their moment and levels are left out. Its PAW file is pslibrary's, regenerated with an added f projector that was set by agreement with VASP.", "r²SCAN puts the magnetic metals Cr, Fe and Co too low in energy beside many of their compounds, so one that has been made can seem unstable, most of all where that element is among its competing phases.", "r²SCAN can give a metal moments that are too large, or that the real one lacks, and can choose the wrong order."], "caution": "The crystal's structure or ground state is in some doubt; see the notes after the results.", "structure": {"origin_choice": 2, "cell": {"a": 4.155, "c": 6.837}, "sites": [["Nd", "2c", 0.25, 0.25, 0.3228], ["Fe", "2a", 0.75, 0.25, 0], ["Si", "2c", 0.25, 0.25, 0.8178]], "relaxed_in": "r²SCAN", "starting_structure": "a calculated one from the Materials Project"}, "values": {"log_moment_slope_with_log_volume": 0.8, "hydrostatic_bulk_modulus_GPa": 78.0}, "ground_state": {"method": "r²SCAN", "program": "our DFT code", "energy_above_hull_meV_per_atom": 67, "magnetic_order_without_4f_moments": "antiferromagnetic"}, "notes_on_the_results": {"notes": ["With 2% less and more volume (steps of 0.02 in ln V), and the shape and atoms relaxed, in the same magnetic order, the pressure changes by +1.63 and −1.49 GPa, which is a bulk modulus of 78.0 GPa. Each 1% of volume changes a by 0.29% and c by 0.43%.", "The integral of the spin density's size, which is 1.00 μB per atom, changes by −1.70% when squeezed and by +1.52% when stretched, so d ln m/d ln V is 0.80.", "The remaining notes are on the crystal's structure and ground state.", "Learned potentials relaxed some other structures of this formula and put them higher, and DFT didn't calculate them, so one may still be lower.", "In its magnetic order, a distortion strains the crystal by up to 0.7%, which is averaged out in the structure that is given."]}, "run_times": {"this_property": ["Our DFT code, r²SCAN relaxation in a fixed cell, 8 runs (12 atoms, 360 k-points, spin-polarised): from 41 s (2 steps) to 83 s (4 steps) on 16 vCPUs (AMD EPYC), summing to 8.0 min."]}}